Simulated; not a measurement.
{"fragment": "H", "formula": "H", "covered_by": "H*, 14 in the cell, or 6.9 a nm²", "face": "Al₃Sc(111)", "about": "Part of a network of reactions for the thermal atomic layer deposition of Al3Sc on itself. The slab was cut from the crystal at rev-vdW-DF2's lattice (a = 4.094 Å), and is 7.3 Å thick, with its lowest 50% of atoms held and Al and Sc outermost. In rev-vdW-DF2 it had the lowest surface energy of 9 endings of 5 low-index faces that aren't polar, each in its smallest cell, at chemical potentials midway between those of the film's equilibria with its two neighbouring solids. In rev-vdW-DF2's tests of this slab with Cl, CO and an adatom, a finer k-mesh than the energies' moved an energy of adsorption by up to 0.03 eV (2.3%), a wider cell (where the site was the same) by 0.04 eV (2.8%), and more held layers by 0.11 eV (7.6%), where the percentages are of those energies' mean size.", "method": "Plane-wave PAW DFT in our DFT code. rev-vdW-DF2 made the structures and vibrations, from starts that learned potentials proposed, and r²SCAN+rVV10, optB88-vdW and RPBE are single points on those structures. optB88-vdW is close kin to rev-vdW-DF2, so their agreement shows little. RPBE has no dispersion, so it binds large fragments too weakly, to the slab and to each other. A star marks what is adsorbed. Energies are electronic, with no zero-point energy unless they say so. PET-MAD ran with D3 dispersion. The slab is Al84Sc28, with its lowest 56 atoms held, in a cell of 2.03 nm² by 22.5 Å, with a dipole correction. Its k-mesh is 2×2 shifted for structures and 2×2 shifted for energies, which are extrapolated from a Gaussian smearing of 0.2 eV. Each energy had a search for lower electronic states. rev-vdW-DF2's also tested for a magnet, and the other methods have spin only where it found one. In a bond or a structure the slab's atoms are marked (s) and the layer's (l), and z is from the slab's highest atom under the layer alone. Atoms count as bonded within 1.22 times the sum of their covalent radii plus 0.1 Å, and hollows of different stacking aren't told apart. Wavenumbers are with the slab held still, so by the reduced mass the stretch of a bond to one of its atoms is too low, by up to about half where that atom is much the lighter. The layer is held still too, so the stretch of a heavy atom's bond to one of its light atoms can be several times too low. The layer's copies are spectators, and whatever the equation names is added to them. Every structure has that same count, which stay whole on the slab but are arranged anew, and its energy is taken against the layer alone, as its own search arranged it, which needn't be the lowest way. What is added can squeeze the spectators into the rest of a small cell, which can cost more than on a wide face at this coverage. Only a metal atom that is added, bare or in a complex, may bond to spectators, and not if one of its ligands is their like. Any other bond to one counts as another species, and so as another step. Whether such a layer would form, or last at a process's temperature, isn't tested here.", "the_layer_alone_in_rev-vdW-DF2": {"copies_by_their_bonds": {"H to 2 Al and 1 Sc": 14}}, "known_errors": ["Against 9 binding energies of H, O and small molecules on Ru, Rh and Ir, derived from measurements, the mean absolute error was 0.33 eV (29% of the mean size) in rev-vdW-DF2, 0.49 (43%) in r²SCAN+rVV10, 0.33 (29%) in optB88-vdW and 0.29 (25%) in RPBE. In rev-vdW-DF2, all of them were too strong. RPBE's error is mostly that of NH₃ and two alkanes, which it binds too weakly or not at all. In rev-vdW-DF2, 7 differences between them of over 0.2 eV (0.61 on average) were 25% off, and 100% had the right sign. So rev-vdW-DF2 missed our pass mark (0.2 eV and 25%, with differences under 50% off and 85% right in sign). Trends between faces are barely tested. No measured case had a halogen, a precursor or a large ligand, or was on Mo or a compound.", "That check is of clean faces. Among spectators only two values were checked, water's binding among O on Ru and CO's barrier to burning among O on Rh (with 0.44 of a layer, against the measured 0.5), and the mean absolute error was 0.18 eV (20% of the mean size) in rev-vdW-DF2, 0.33 (37%) in r²SCAN+rVV10, 0.18 (21%) in optB88-vdW and 0.27 (30%) in RPBE. These are too few for a pass.", "A lower arrangement may exist. A fragment that is no step's reactant has seldom had such a start.", "Of 161 random states and tops on covered faces, a search twice as long from another seed found one lower by over 0.1 eV for 29 (18%), by 1.12 eV at most, and only a higher one for 25. It found one for 1 of the 2 that had none.", "In 14 random cases with no spin in the narrower cells, VASP's r²SCAN+rVV10 gave the saddles' heights over their two ends within 0.008 eV of this program's on average (1.0% of their mean size), and 0.04 eV at worst."], "search": "The learned potential PET-MAD relaxed 70 starts, and then 32 changes to the lowest. Another learned potential relaxed the lowest again. DFT relaxed 4 of the proposed structures.", "reaction": "0.5 H2(g) → H*", "its_energy_eV": {"covered": {"rev-vdW-DF2": -0.18, "r²SCAN+rVV10": -0.25, "optB88-vdW": -0.18, "RPBE": -0.05, "range": "0.20 eV, 121% of their mean size (0.07 eV without RPBE)", "signs": "agree"}, "clean": {"rev-vdW-DF2": -0.43, "r²SCAN+rVV10": -0.51, "optB88-vdW": -0.43, "RPBE": -0.3}}, "rise_from_the_clean_face_eV": {"rev-vdW-DF2": 0.25, "r²SCAN+rVV10": 0.26, "optB88-vdW": 0.26, "RPBE": 0.25, "range": "0.01 eV, 4% of their mean size (0.01 eV without RPBE)", "signs": "agree"}, "in_rev-vdW-DF2": {"bonded": "H to 2 Al and 1 Sc", "bonded_on_the_clean_face": "H to 2 Al and 1 Sc", "bonds_to_the_slab_Å": {"H1–Al(s)": [1.92, 1.93], "H1–Sc(s)": [2.07]}, "bader_charge_e": -0.82, "work_function_eV": {"the_layer_alone": 4.2, "with_it": 4.19}, "wavenumbers_cm-1": "528 852 1014", "to_the_nearest_spectators_Å": ["H1–H(l) 2.60", "H1–H(l) 2.64", "H1–H(l) 3.12"], "structure_Å": "H1 0.00 0.00 0.93; Sc(s) -0.59 1.71 -0.07; Al(s) -1.20 -1.12 -0.08; Al(s) 1.61 -0.12 -0.11; H(l) 2.01 -1.66 0.93; H(l) -0.42 -2.60 0.92; H(l) -2.36 2.04 0.94"}, "notes": ["Some of the clean face's values are from a cell of another width."], "run_times": ["a search for a fragment's layers with the learned potential PET-MAD (160 atoms): 3,886 s on 16 vCPUs (AMD EPYC).", "anneals by molecular dynamics, and relaxations with a learned potential, and not DFT (126 atoms): 134 s on one shared H100.", "relaxations with a learned potential, and not DFT, 2 runs (126 to 127 atoms): 1 s each on one shared H100.", "rev-vdW-DF2 relaxation of a slab in our DFT code, 8 runs (126 to 127 atoms): 63 to 125 s each on 16 vCPUs (AMD EPYC, Intel Xeon).", "rev-vdW-DF2 single point on a slab in our DFT code, with a search for lower electronic states, 3 runs (126 to 127 atoms): 24 to 339 s each on 16 vCPUs (AMD EPYC, Intel Xeon).", "a search for a fragment's poses with the learned potential PET-MAD (113 atoms): 103 s on 16 vCPUs (Intel Xeon).", "a search for a fragment's poses among spectators with the learned potential PET-MAD (127 atoms): 256 s on 16 vCPUs (AMD EPYC).", "r²SCAN+rVV10 single point on a slab in our DFT code, with a search for lower electronic states, 2 runs (126 to 127 atoms): 128 to 227 s each on 16 vCPUs (AMD EPYC, Intel Xeon).", "optB88-vdW single point on a slab in our DFT code, with a search for lower electronic states, 2 runs (126 to 127 atoms): 40 to 68 s each on 16 vCPUs (Intel Xeon).", "RPBE single point on a slab in our DFT code, with a search for lower electronic states, 2 runs (126 to 127 atoms): 28 to 31 s each on 16 vCPUs (AMD EPYC, Intel Xeon).", "rev-vdW-DF2 force constants of an adsorbate by finite differences in our DFT code (127 atoms): 177 s on 16 vCPUs (Intel Xeon)."]}